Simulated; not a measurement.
{"formula": "RbLi2PuBr6", "space_group": "R3", "property": "refractive index and optical absorption", "method": {"name": "r²SCAN+rVV10 by independent particles, moved to HSE06's gap, without excitons, local fields, phonons or spin–orbit coupling", "program": "dft", "known_error": "We have no test on magnets, and in our tests on 54 other crystals with direct gaps over 1.2 eV, it missed the refractive index measured below the gap by 3% on average."}, "notes": ["Spin–orbit coupling, which is left out, splits a partly filled f shell, and may change the gap and this spectrum markedly.", "The onsets share the error of HSE06's gap. We have no test on such magnets, and in our tests on four magnetic dioxides of actinides HSE06 missed the measured gap by 0.3 eV on average.", "Coordinates of k are in the reciprocal axes of the conventional cell.", "The remaining notes are on the crystal's structure and ground state.", "A partly filled 5f shell has several states in r²SCAN, and a calculation can end in one that is up to 0.1 eV per atom above the lowest, with another gap and another ranking of the magnetic orders.", "r²SCAN puts the filled 5f levels of plutonium too high and the empty ones too low, so the real gap may be much wider than r²SCAN's, as it was by 1.5 to 2 eV in our tests of three dioxides.", "With spin–orbit coupling a gap in r²SCAN+rVV10 is usually too narrow, so it needn't be nearer the real one than the gap without.", "r²SCAN+rVV10 can choose the wrong magnetic order, or give one to a crystal that really has none."], "caution": "Some of these results are doubtful; see the notes after them.", "values": {"refractive_index_at_long_wavelengths": 1.74, "electronic_permittivity": 3.03, "refractive_index_at_589_nm": 1.77, "refractive_index_at_589_nm_by_polarisation": {"across c": 1.77, "along c": 1.76}, "birefringence_at_long_wavelengths": 0.011, "birefringence_at_589_nm": 0.011, "abbe_number": 42, "onset_of_direct_absorption_at_1_per_μm_eV": 4.98, "onset_above_band_gap_eV": 1.58, "onset_of_direct_absorption_at_10_per_μm_eV": 6.0, "direct_absorption_at_589_nm_per_μm": 0, "efficiency_of_an_ideal_solar_cell_0.5_μm_thick_by_direct_absorption_percent": 0.3}, "structure": {"cell": {"a": 7.286, "c": 19.345}, "sites": [["Rb", "3a", 0, 0, 0], ["Li", "3a", 0, 0, 0.2194], ["Li", "3a", 0, 0, 0.7315], ["Pu", "3a", 0, 0, 0.5343], ["Br", "9b", 0.0028, 0.3634, 0.4709], ["Br", "9b", 0.1072, 0.7706, 0.3009]], "relaxed_in": "r²SCAN+rVV10", "starting_structure": "a calculated one from the Alexandria database"}, "ground_state": {"method": "r²SCAN+rVV10", "program": "dft", "energy_above_hull_meV_per_atom": 56, "magnetic_order": "ferromagnetic", "kind_of_order_is_decided_in_this_method": false}, "notes_on_the_results": {"notes": ["Every transition is moved up by 2.38 eV, which makes the least direct gap 3.45 eV, as in HSE06. The band gap in HSE06 is 3.40 eV, and without phonons nothing is absorbed between the two.", "The transition across r²SCAN+rVV10's least direct gap, at the zone-boundary point k = (0, 0.5, 1), is forbidden or nearly so: its Kane energy 2|p|²/m is under 0.01 eV. No transition at that point up to 3.0 eV higher has a mean Kane energy of 1 eV.", "Direct absorption that is under 1 per μm, but can still matter in a thick piece, begins at the least direct gap of 3.45 eV.", "Some polarisation reaches 1 per μm at 4.37 eV, but from 4.40 to 4.96 eV none does, and only at 5.05 eV do they all. By axis, it is first reached at 4.99 eV across c and 4.98 eV along c. In between, the strongest absorption falls back to 0.00 per μm, at 4.64 eV.", "Up to 10 eV, the mean ε₂, smoothed by 0.1 eV, has peaks of 0.48 at 5.2 eV and 1.0 at 6.4 eV.", "The shift exceeds the gap that it corrects, so the strength of the absorption near the edge is uncertain. Where that absorption is strong, the index is uncertain too, even at long wavelengths. In a magnet one shift for all transitions is crude, and those within an ion's own shell, which colour many such crystals, are missing. Its magnetic order, with its orbitals, has less symmetry than the given structure, and so adds to any difference between polarisations. Domains, or warmth, would average that part out. With Pu, spin–orbit coupling could lower the edge by anything from almost nothing to about 1.2 eV, and no value from this spectrum is corrected for that. If p, d or f levels of Pu form a band edge, spin–orbit coupling mixes them, which can brighten a weak or forbidden transition, though not one that parity forbids, and can shrink the spread between polarisations. r²SCAN+rVV10 misplaces the f levels of Pu, so the transitions from or to them are unreliable.", "The order of its spins splits polarisations that the given structure makes alike, so the spread of the onsets is unsure, and the birefringence may owe something to that order.", "A weaker band lies below the main absorption, and the onset at 1 per μm may be either's.", "The remaining notes are on the crystal's structure and ground state.", "Started from a learned potential's guess instead, DFT relaxes the crystal into another form, with space group R-3 and 34.31 Å³ per atom, which is 10 meV per atom lower, and which the energy above the hull doesn't count.", "The ground state's moments on plutonium are the spins alone, without the orbital moments that spin–orbit coupling brings. The real moments on plutonium, and their order, may be quite different, or they may vanish.", "The magnetic order is undecided, since the lowest states are too close to rank with confidence.", "A distortion to a lower symmetry strains the crystal by up to 0.4% and shifts atoms by up to 0.04 Å, which is averaged out in the structure that is given."]}, "run_times": {"this_property": ["HSE06 single point with band energies, 2 runs (10 atoms, 3×3×3 k-mesh, bands at 8 k-points, spin-polarised): 7.9 to 8.7 min each on 16 vCPUs (Intel Xeon).", "PBEsol+U single point, 3 runs (10 atoms, 12 k-points, spin-polarised): 6 to 27 s each on 4 vCPUs (AMD EPYC), summing to 49 s.", "PBEsol+U search for the lowest filling of the orbitals (10 atoms, 12 k-points, spin-polarised, light settings): 58 s on 4 vCPUs (AMD EPYC).", "r²SCAN+rVV10 single point with independent-particle optics, 2 runs (10 atoms, 5×5×5 k-mesh, spin-polarised): 2.0 min (1 k-point for the optics, 29 empty bands) and 6.5 min (65 empty bands, k·p interpolation between the k-points) on 16 vCPUs (AMD EPYC).", "Together these used 6.8 vCPU-hours."]}}